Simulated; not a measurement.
{"material": "amorphous Ba₀.₇Sr₀.₃O₁ on 4H-SiC", "family": "amorphous insulators on GaN and silicon carbide", "design": {"channel": "4H-SiC", "host": "Ba", "guest": "Sr", "share": 0.3, "nitrogen": 0}, "what": "one periodic stack of amorphous Ba₀.₇Sr₀.₃O₁ and 4H-SiC(0001), with two interfaces", "formula": "Ba30Sr13C120H24O55Si120", "method": "Quenched from the melt with the learned potential PET-MAD, and partly relaxed in r²SCAN with the channel's inner planes held. The barriers use this stack's line-up, HSE06 edges for the channel, and dielectric-dependent PBE0 edges for the vibrating glass. The channel is two mirrored halves, whose backs are capped with hydrogen and face each other across a gap.", "check_against_measurements": {"summary": "Barriers for holes were compared with 18 photoemission values from three groups, mostly of simple oxides on GaN. A change of insulator within one group's values was 0.63 eV off, against 1.03 eV for predicting no change, but among the metal oxides alone it was hardly better than predicting no change. Barriers for electrons failed the same check (1.6 eV off, no better than no change), and oxynitrides, the interface's own dipole and the other properties are unchecked.", "properties": {"barrier for holes": {"bar": "missed, with an error in a change of 0.63 eV, where 0.5 was allowed and predicting no change gives 1.03", "least_change_taken_as_resolved": "0.65 eV"}}, "failed": {"barrier for electrons": "an error in a change of 1.63 eV, against a bar of 0.50 and 1.60 for predicting no change"}}, "known_limit": "Against 12 measured cases on GaN and SiC, ten of this method's conduction edges were within about 0.8 eV, as often high as low. MgO's was about 3 eV too low, and that of an oxide of Al and Ti 1.5 eV too high. So a change in the barrier for electrons between insulators was no better than predicting none.", "caveats": ["By our own rule, a cell is partly crystallised if its cations' strongest Bragg peak is over half a perfect crystal's. Glassy ones have 0.15 to 0.4 of it, and some lie between.", "The hybrid's gaps of these glasses can miss those of real films by about 2 eV either way. Silica's is 9.9 eV against a measured 8.9 (Afanas'ev and Stesmans, 2000), and MgO's barriers on GaN are 2.3 eV for holes and 0.1 for electrons, against a measured 1.2 and 2.8 (Supardan and colleagues, 2019)."], "quench_ps": 13.8, "partly_crystallised": false, "strongest_bragg_peak_of_the_cations": 0.278, "barriers_ev": {"electrons": 1.062, "holes": -0.572}, "r2scan_gap_at_one_k_point_ev": 0.127, "largest_force_left_ev_angstrom": 0.34, "structure_from_learned_potential": {"lattice_angstrom": [[9.228, 5.328, 0.0], [-9.228, 5.328, 0.0], [0.0, 0.0, 53.236]], "sites_fractional": [["Si", 0.0053, 0.5141, 0.5163], ["Si", 0.169, 0.8385, 0.5088], ["Si", 0.0026, 0.0055, 0.5182], ["Si", 0.1644, 0.3378, 0.517], ["Si", 0.3355, 0.6675, 0.5062], ["Si", 0.3317, 0.1685, 0.5168], ["Si", 0.4983, 0.4991, 0.5171], ["Si", 0.663, 0.8251, 0.5162], ["Si", 0.4985, 0.996, 0.5171], ["Si", 0.6706, 0.3365, 0.5176], ["Si", 0.8321, 0.6667, 0.5162], ["Si", 0.833, 0.1687, 0.5084], ["C", 0.1695, 0.6712, 0.5013], ["C", 0.3375, 0.0037, 0.5032], ["C", 0.1654, 0.1704, 0.5043], ["C", 0.3317, 0.4985, 0.5028], ["C", 0.5025, 0.8353, 0.5027], ["C", 0.5013, 0.3336, 0.5045], ["C", 0.6656, 0.6641, 0.5032], ["C", 0.8327, 0.9988, 0.5044], ["C", 0.6633, 0.1651, 0.5039], ["C", 0.8352, 0.5022, 0.5038], ["C", 0.0002, 0.8371, 0.5037], ["C", 0.9994, 0.3397, 0.5039], ["Si", 0.1661, 0.6669, 0.4658], ["Si", 0.3346, 0.0016, 0.4673], ["Si", 0.1664, 0.1675, 0.4685], ["Si", 0.3336, 0.4984, 0.467], ["Si", 0.5014, 0.8345, 0.4668], ["Si", 0.5008, 0.3342, 0.4687], ["Si", 0.6662, 0.6652, 0.4681], ["Si", 0.8338, 0.9992, 0.4677], ["Si", 0.6653, 0.1668, 0.4675], ["Si", 0.8325, 0.4999, 0.4683], ["Si", 0.9997, 0.8344, 0.4675], ["Si", 0.0001, 0.3347, 0.4674], ["C", 0.1667, 0.5, 0.4558], ["C", 0.3333, 0.8333, 0.4558], ["C", 0.1667, 1.0, 0.4558], ["C", 0.3333, 0.3333, 0.4558], ["C", 0.5, 0.6667, 0.4558], ["C", 0.5, 0.1667, 0.4558], ["C", 0.6667, 0.5, 0.4558], ["C", 0.8333, 0.8333, 0.4558], ["C", 0.6667, 1.0, 0.4558], ["C", 0.8333, 0.3333, 0.4558], ["C", 0.0, 0.6667, 0.4558], ["C", 0.0, 0.1667, 0.4558], ["Si", 0.1667, 0.5, 0.4202], ["Si", 0.3333, 0.8333, 0.4202], ["Si", 0.1667, 1.0, 0.4202], ["Si", 0.3333, 0.3333, 0.4202], ["Si", 0.5, 0.6667, 0.4202], ["Si", 0.5, 0.1667, 0.4202], ["Si", 0.6667, 0.5, 0.4202], ["Si", 0.8333, 0.8333, 0.4202], ["Si", 0.6667, 1.0, 0.4202], ["Si", 0.8333, 0.3333, 0.4202], ["Si", 0.0, 0.6667, 0.4202], ["Si", 0.0, 0.1667, 0.4202], ["C", 0.1667, 0.6667, 0.4083], ["C", 0.3333, 0.0, 0.4083], ["C", 0.1667, 0.1667, 0.4083], ["C", 0.3333, 0.5, 0.4083], ["C", 0.5, 0.8333, 0.4083], ["C", 0.5, 0.3333, 0.4083], ["C", 0.6667, 0.6667, 0.4083], ["C", 0.8333, 0.0, 0.4083], ["C", 0.6667, 0.1667, 0.4083], ["C", 0.8333, 0.5, 0.4083], ["C", 0.0, 0.8333, 0.4083], ["C", 0.0, 0.3333, 0.4083], ["Si", 0.1667, 0.6667, 0.3729], ["Si", 0.3333, 0.0, 0.3729], ["Si", 0.1667, 0.1667, 0.3729], ["Si", 0.3333, 0.5, 0.3729], ["Si", 0.5, 0.8333, 0.3729], ["Si", 0.5, 0.3333, 0.3729], ["Si", 0.6667, 0.6667, 0.3729], ["Si", 0.8333, 0.0, 0.3729], ["Si", 0.6667, 0.1667, 0.3729], ["Si", 0.8333, 0.5, 0.3729], ["Si", 0.0, 0.8333, 0.3729], ["Si", 0.0, 0.3333, 0.3729], ["C", 1.0, 0.5, 0.3612], ["C", 0.1667, 0.8333, 0.3612], ["C", 0.0, 0.0, 0.3612], ["C", 0.1667, 0.3333, 0.3612], ["C", 0.3333, 0.6667, 0.3612], ["C", 0.3333, 0.1667, 0.3612], ["C", 0.5, 0.5, 0.3612], ["C", 0.6667, 0.8333, 0.3612], ["C", 0.5, 1.0, 0.3612], ["C", 0.6667, 0.3333, 0.3612], ["C", 0.8333, 0.6667, 0.3612], ["C", 0.8333, 0.1667, 0.3612], ["Si", 1.0, 0.5, 0.3256], ["Si", 0.1667, 0.8333, 0.3256], ["Si", 0.0, 0.0, 0.3256], ["Si", 0.1667, 0.3333, 0.3256], ["Si", 0.3333, 0.6667, 0.3256], ["Si", 0.3333, 0.1667, 0.3256], ["Si", 0.5, 0.5, 0.3256], ["Si", 0.6667, 0.8333, 0.3256], ["Si", 0.5, 1.0, 0.3256], ["Si", 0.6667, 0.3333, 0.3256], ["Si", 0.8333, 0.6667, 0.3256], ["Si", 0.8333, 0.1667, 0.3256], ["C", 0.1667, 0.6667, 0.3137], ["C", 0.3333, 0.0, 0.3137], ["C", 0.1667, 0.1667, 0.3137], ["C", 0.3333, 0.5, 0.3137], ["C", 0.5, 0.8333, 0.3137], ["C", 0.5, 0.3333, 0.3137], ["C", 0.6667, 0.6667, 0.3137], ["C", 0.8333, 0.0, 0.3137], ["C", 0.6667, 0.1667, 0.3137], ["C", 0.8333, 0.5, 0.3137], ["C", 0.0, 0.8333, 0.3137], ["C", 0.0, 0.3333, 0.3137], ["H", 0.1667, 0.6667, 0.2936], ["H", 0.3333, 0.0, 0.2936], ["H", 0.1667, 0.1667, 0.2936], ["H", 0.3333, 0.5, 0.2936], ["H", 0.5, 0.8333, 0.2936], ["H", 0.5, 0.3333, 0.2936], ["H", 0.6667, 0.6667, 0.2936], ["H", 0.8333, 0.0, 0.2936], ["H", 0.6667, 0.1667, 0.2936], ["H", 0.8333, 0.5, 0.2936], ["H", 0.0, 0.8333, 0.2936], ["H", 0.0, 0.3333, 0.2936], ["Si", 0.0053, 0.5054, 0.998], ["Si", 0.1658, 0.8361, 0.9988], ["Si", 0.0056, 0.0081, 0.9982], ["Si", 0.1704, 0.3393, 0.0093], ["Si", 0.3322, 0.6715, 0.9982], ["Si", 0.3356, 0.1667, 0.0058], ["Si", 0.4956, 0.4983, 0.9972], ["Si", 0.6675, 0.8371, 0.9976], ["Si", 0.4997, 0.0044, 0.9984], ["Si", 0.6725, 0.3357, 0.006], ["Si", 0.8338, 0.672, 0.9968], ["Si", 0.8399, 0.1694, 0.9981], ["C", 0.1668, 0.6699, 0.0114], ["C", 0.3337, 0.0006, 0.0124], ["C", 0.1712, 0.1711, 0.0129], ["C", 0.3373, 0.5061, 0.0122], ["C", 0.5003, 0.8376, 0.0106], ["C", 0.5032, 0.3357, 0.0114], ["C", 0.6637, 0.6655, 0.0099], ["C", 0.8364, 0.0032, 0.0109], ["C", 0.6709, 0.1679, 0.0114], ["C", 0.8372, 0.5048, 0.0107], ["C", 0.0001, 0.8378, 0.0108], ["C", 0.0016, 0.3368, 0.012], ["Si", 0.1667, 0.6676, 0.0467], ["Si", 0.333, 0.9987, 0.0479], ["Si", 0.1664, 0.1657, 0.0488], ["Si", 0.3355, 0.5032, 0.048], ["Si", 0.5, 0.8341, 0.0463], ["Si", 0.5011, 0.3346, 0.0482], ["Si", 0.6665, 0.6673, 0.0459], ["Si", 0.8332, 0.9994, 0.0464], ["Si", 0.6674, 0.1656, 0.0475], ["Si", 0.835, 0.5022, 0.0472], ["Si", 0.9988, 0.8336, 0.0463], ["Si", 0.9994, 0.334, 0.0479], ["C", 0.1667, 0.5, 0.059], ["C", 0.3333, 0.8333, 0.059], ["C", 0.1667, 1.0, 0.059], ["C", 0.3333, 0.3333, 0.059], ["C", 0.5, 0.6667, 0.059], ["C", 0.5, 0.1667, 0.059], ["C", 0.6667, 0.5, 0.059], ["C", 0.8333, 0.8333, 0.059], ["C", 0.6667, 1.0, 0.059], ["C", 0.8333, 0.3333, 0.059], ["C", 0.0, 0.6667, 0.059], ["C", 0.0, 0.1667, 0.059], ["Si", 0.1667, 0.5, 0.0946], ["Si", 0.3333, 0.8333, 0.0946], ["Si", 0.1667, 1.0, 0.0946], ["Si", 0.3333, 0.3333, 0.0946], ["Si", 0.5, 0.6667, 0.0946], ["Si", 0.5, 0.1667, 0.0946], ["Si", 0.6667, 0.5, 0.0946], ["Si", 0.8333, 0.8333, 0.0946], ["Si", 0.6667, 1.0, 0.0946], ["Si", 0.8333, 0.3333, 0.0946], ["Si", 0.0, 0.6667, 0.0946], ["Si", 0.0, 0.1667, 0.0946], ["C", 0.1667, 0.6667, 0.1064], ["C", 0.3333, 0.0, 0.1064], ["C", 0.1667, 0.1667, 0.1064], ["C", 0.3333, 0.5, 0.1064], ["C", 0.5, 0.8333, 0.1064], ["C", 0.5, 0.3333, 0.1064], ["C", 0.6667, 0.6667, 0.1064], ["C", 0.8333, 0.0, 0.1064], ["C", 0.6667, 0.1667, 0.1064], ["C", 0.8333, 0.5, 0.1064], ["C", 0.0, 0.8333, 0.1064], ["C", 0.0, 0.3333, 0.1064], ["Si", 0.1667, 0.6667, 0.1419], ["Si", 0.3333, 0.0, 0.1419], ["Si", 0.1667, 0.1667, 0.1419], ["Si", 0.3333, 0.5, 0.1419], ["Si", 0.5, 0.8333, 0.1419], ["Si", 0.5, 0.3333, 0.1419], ["Si", 0.6667, 0.6667, 0.1419], ["Si", 0.8333, 0.0, 0.1419], ["Si", 0.6667, 0.1667, 0.1419], ["Si", 0.8333, 0.5, 0.1419], ["Si", 0.0, 0.8333, 0.1419], ["Si", 0.0, 0.3333, 0.1419], ["C", 1.0, 0.5, 0.1536], ["C", 0.1667, 0.8333, 0.1536], ["C", 0.0, 0.0, 0.1536], ["C", 0.1667, 0.3333, 0.1536], ["C", 0.3333, 0.6667, 0.1536], ["C", 0.3333, 0.1667, 0.1536], ["C", 0.5, 0.5, 0.1536], ["C", 0.6667, 0.8333, 0.1536], ["C", 0.5, 1.0, 0.1536], ["C", 0.6667, 0.3333, 0.1536], ["C", 0.8333, 0.6667, 0.1536], ["C", 0.8333, 0.1667, 0.1536], ["Si", 1.0, 0.5, 0.1892], ["Si", 0.1667, 0.8333, 0.1892], ["Si", 0.0, 0.0, 0.1892], ["Si", 0.1667, 0.3333, 0.1892], ["Si", 0.3333, 0.6667, 0.1892], ["Si", 0.3333, 0.1667, 0.1892], ["Si", 0.5, 0.5, 0.1892], ["Si", 0.6667, 0.8333, 0.1892], ["Si", 0.5, 1.0, 0.1892], ["Si", 0.6667, 0.3333, 0.1892], ["Si", 0.8333, 0.6667, 0.1892], ["Si", 0.8333, 0.1667, 0.1892], ["C", 0.1667, 0.6667, 0.201], ["C", 0.3333, 0.0, 0.201], ["C", 0.1667, 0.1667, 0.201], ["C", 0.3333, 0.5, 0.201], ["C", 0.5, 0.8333, 0.201], ["C", 0.5, 0.3333, 0.201], ["C", 0.6667, 0.6667, 0.201], ["C", 0.8333, 0.0, 0.201], ["C", 0.6667, 0.1667, 0.201], ["C", 0.8333, 0.5, 0.201], ["C", 0.0, 0.8333, 0.201], ["C", 0.0, 0.3333, 0.201], ["H", 0.1667, 0.6667, 0.2211], ["H", 0.3333, 0.0, 0.2211], ["H", 0.1667, 0.1667, 0.2211], ["H", 0.3333, 0.5, 0.2211], ["H", 0.5, 0.8333, 0.2211], ["H", 0.5, 0.3333, 0.2211], ["H", 0.6667, 0.6667, 0.2211], ["H", 0.8333, 0.0, 0.2211], ["H", 0.6667, 0.1667, 0.2211], ["H", 0.8333, 0.5, 0.2211], ["H", 0.0, 0.8333, 0.2211], ["H", 0.0, 0.3333, 0.2211], ["O", 0.4649, 0.3831, 0.6129], ["Sr", 0.4904, 0.1556, 0.5768], ["Ba", 0.8423, 0.9998, 0.7525], ["Ba", 0.6004, 0.7788, 0.6983], ["O", 0.7424, 0.2361, 0.8538], ["O", 0.4196, 0.006, 0.788], ["Ba", 0.6721, 0.0593, 0.9345], ["O", 0.8614, 0.0681, 0.6694], ["O", 0.6439, 0.8097, 0.5457], ["O", 0.67, 0.844, 0.9675], ["Sr", 0.713, 0.2734, 0.755], ["O", 0.6856, 0.7323, 0.7844], ["O", 0.2543, 0.9925, 0.6022], ["O", 0.51, 0.1259, 0.9091], ["Ba", 0.1383, 0.3719, 0.9488], ["Ba", 0.318, 0.0849, 0.9407], ["Ba", 0.1149, 0.6896, 0.9328], ["Sr", 0.0606, 0.8281, 0.5701], ["O", 0.625, 0.8386, 0.8385], ["O", 0.5765, 0.7907, 0.6027], ["O", 0.0965, 0.9187, 0.9149], ["Ba", 0.3655, 0.6707, 0.5699], ["Ba", 0.5584, 0.9848, 0.8684], ["Sr", 0.5442, 0.5369, 0.7508], ["Ba", 0.9207, 0.4074, 0.5816], ["O", 0.4043, 0.0937, 0.8476], ["Ba", 0.3272, 0.5452, 0.8682], ["O", 0.1588, 0.36, 0.5464], ["O", 0.4943, 0.9802, 0.5471], ["Ba", 0.4269, 0.5799, 0.6364], ["Ba", 0.6641, 0.5995, 0.5816], ["O", 0.1809, 0.8523, 0.9691], ["O", 0.008, 0.4974, 0.9682], ["Ba", 0.1991, 0.881, 0.8206], ["O", 0.0475, 0.9394, 0.7819], ["Ba", 0.7547, 0.7588, 0.8714], ["O", 0.6687, 0.2458, 0.6706], ["O", 0.9956, 0.0008, 0.5483], ["Ba", 0.5427, 0.5007, 0.8144], ["O", 0.6818, 0.8488, 0.9105], ["Ba", 0.6508, 0.017, 0.6409], ["O", 0.041, 0.0493, 0.9691], ["Ba", 0.1734, 0.0897, 0.8716], ["Ba", 0.9916, 0.3533, 0.8306], ["O", 0.9682, 0.1902, 0.6011], ["O", 0.3765, 0.5747, 0.7256], ["Ba", 0.7721, 0.5206, 0.6992], ["O", 0.5827, 0.5576, 0.6739], ["Sr", 0.3915, 0.1635, 0.6358], ["Ba", 0.302, 0.1449, 0.7665], ["O", 0.8336, 0.157, 0.7925], ["O", 0.8387, 0.6715, 0.967], ["Ba", 0.7552, 0.0095, 0.577], ["Ba", 0.4769, 0.0829, 0.6997], ["O", 0.5302, 0.3181, 0.7298], ["O", 0.2124, 0.4413, 0.6702], ["Sr", 0.8597, 0.9465, 0.8126], ["O", 0.4578, 0.4628, 0.968], ["O", 0.9888, 0.9025, 0.845], ["O", 0.3231, 0.6516, 0.9684], ["Ba", 0.8954, 0.6894, 0.7667], ["O", 0.8564, 0.1892, 0.9685], ["O", 0.9682, 0.5621, 0.6643], ["Sr", 0.6201, 0.1824, 0.8128], ["O", 0.4774, 0.4968, 0.5467], ["O", 0.8422, 0.6768, 0.5459], ["O", 0.6929, 0.0758, 0.7263], ["O", 0.2549, 0.5484, 0.9158], ["Sr", 0.35, 0.3645, 0.6954], ["O", 0.5524, 0.5014, 0.8651], ["Sr", 0.7291, 0.443, 0.6378], ["O", 0.3478, 0.3977, 0.7798], ["Sr", 0.885, 0.8689, 0.9395], ["O", 0.9314, 0.4493, 0.7327], ["Ba", 0.1992, 0.6284, 0.6937], ["O", 0.9092, 0.6277, 0.603], ["Ba", 0.462, 0.7849, 0.7987], ["O", 0.4975, 0.0289, 0.9689], ["O", 0.3192, 0.1472, 0.5464], ["O", 0.6675, 0.2254, 0.6113], ["Ba", 0.1484, 0.4069, 0.7533], ["Ba", 0.2028, 0.236, 0.5822], ["O", 0.0472, 0.5659, 0.5449], ["Sr", 0.4947, 0.6574, 0.9378], ["O", 0.4284, 0.84, 0.6712], ["Ba", 0.0083, 0.3271, 0.6403], ["O", 0.6817, 0.4077, 0.7908], ["O", 0.8008, 0.749, 0.7263], ["O", 0.0703, 0.1899, 0.7249], ["O", 0.2785, 0.1238, 0.6763], ["O", 0.1457, 0.3012, 0.857], ["Ba", 0.021, 0.9976, 0.6904], ["O", 0.683, 0.3284, 0.5475], ["Ba", 0.1411, 0.7368, 0.6299], ["Sr", 0.5781, 0.2966, 0.8746], ["Sr", 0.875, 0.245, 0.6993], ["O", 0.241, 0.6551, 0.8271], ["O", 0.1941, 0.5585, 0.6074]]}, "structure_after_r2scan": {"lattice_angstrom": [[9.228, 5.328, 0.0], [-9.228, 5.328, 0.0], [0.0, 0.0, 53.236]], "sites_fractional": [["Si", 0.0036, 0.5136, 0.5163], ["Si", 0.1683, 0.8371, 0.5075], ["Si", 0.0054, 0.0041, 0.5183], ["Si", 0.1621, 0.3352, 0.5167], ["Si", 0.3353, 0.6669, 0.5071], ["Si", 0.3349, 0.168, 0.5168], ["Si", 0.4983, 0.4994, 0.517], ["Si", 0.6647, 0.828, 0.5163], ["Si", 0.495, 0.992, 0.5167], ["Si", 0.6694, 0.3354, 0.5179], ["Si", 0.831, 0.6659, 0.5165], ["Si", 0.8321, 0.1672, 0.5089], ["C", 0.1695, 0.67, 0.5011], ["C", 0.3358, 0.0021, 0.5027], ["C", 0.1676, 0.1699, 0.5044], ["C", 0.3306, 0.4979, 0.5029], ["C", 0.502, 0.8336, 0.5023], ["C", 0.5019, 0.3342, 0.5043], ["C", 0.6656, 0.6651, 0.5034], ["C", 0.835, 0.9996, 0.5043], ["C", 0.6622, 0.1633, 0.5041], ["C", 0.8338, 0.5014, 0.5038], ["C", 0.9999, 0.835, 0.5035], ["C", 0.998, 0.3388, 0.5037], ["Si", 0.1663, 0.6666, 0.4658], ["Si", 0.3343, 0.0012, 0.4671], ["Si", 0.1669, 0.1675, 0.4688], ["Si", 0.3337, 0.4986, 0.4672], ["Si", 0.5011, 0.8336, 0.4669], ["Si", 0.5011, 0.3345, 0.4689], ["Si", 0.6661, 0.665, 0.4684], ["Si", 0.8342, 0.9995, 0.4679], ["Si", 0.6652, 0.1663, 0.4678], ["Si", 0.8321, 0.4995, 0.4685], ["Si", 0.9995, 0.8341, 0.4675], ["Si", 0.9992, 0.3343, 0.4675], ["C", 0.1667, 0.5, 0.4558], ["C", 0.3333, 0.8333, 0.4558], ["C", 0.1667, 1.0, 0.4558], ["C", 0.3333, 0.3333, 0.4558], ["C", 0.5, 0.6667, 0.4558], ["C", 0.5, 0.1667, 0.4558], ["C", 0.6667, 0.5, 0.4558], ["C", 0.8333, 0.8333, 0.4558], ["C", 0.6667, 1.0, 0.4558], ["C", 0.8333, 0.3333, 0.4558], ["C", 0.0, 0.6667, 0.4558], ["C", 0.0, 0.1667, 0.4558], ["Si", 0.1667, 0.5, 0.4202], ["Si", 0.3333, 0.8333, 0.4202], ["Si", 0.1667, 1.0, 0.4202], ["Si", 0.3333, 0.3333, 0.4202], ["Si", 0.5, 0.6667, 0.4202], ["Si", 0.5, 0.1667, 0.4202], ["Si", 0.6667, 0.5, 0.4202], ["Si", 0.8333, 0.8333, 0.4202], ["Si", 0.6667, 1.0, 0.4202], ["Si", 0.8333, 0.3333, 0.4202], ["Si", 0.0, 0.6667, 0.4202], ["Si", 0.0, 0.1667, 0.4202], ["C", 0.1667, 0.6667, 0.4083], ["C", 0.3333, 0.0, 0.4083], ["C", 0.1667, 0.1667, 0.4083], ["C", 0.3333, 0.5, 0.4083], ["C", 0.5, 0.8333, 0.4083], ["C", 0.5, 0.3333, 0.4083], ["C", 0.6667, 0.6667, 0.4083], ["C", 0.8333, 0.0, 0.4083], ["C", 0.6667, 0.1667, 0.4083], ["C", 0.8333, 0.5, 0.4083], ["C", 0.0, 0.8333, 0.4083], ["C", 0.0, 0.3333, 0.4083], ["Si", 0.1667, 0.6667, 0.3729], ["Si", 0.3333, 0.0, 0.3729], ["Si", 0.1667, 0.1667, 0.3729], ["Si", 0.3333, 0.5, 0.3729], ["Si", 0.5, 0.8333, 0.3729], ["Si", 0.5, 0.3333, 0.3729], ["Si", 0.6667, 0.6667, 0.3729], ["Si", 0.8333, 0.0, 0.3729], ["Si", 0.6667, 0.1667, 0.3729], ["Si", 0.8333, 0.5, 0.3729], ["Si", 0.0, 0.8333, 0.3729], ["Si", 0.0, 0.3333, 0.3729], ["C", 1.0, 0.5, 0.3612], ["C", 0.1667, 0.8333, 0.3612], ["C", 0.0, 0.0, 0.3612], ["C", 0.1667, 0.3333, 0.3612], ["C", 0.3333, 0.6667, 0.3612], ["C", 0.3333, 0.1667, 0.3612], ["C", 0.5, 0.5, 0.3612], ["C", 0.6667, 0.8333, 0.3612], ["C", 0.5, 1.0, 0.3612], ["C", 0.6667, 0.3333, 0.3612], ["C", 0.8333, 0.6667, 0.3612], ["C", 0.8333, 0.1667, 0.3612], ["Si", 1.0, 0.5, 0.3256], ["Si", 0.1667, 0.8333, 0.3256], ["Si", 0.0, 0.0, 0.3256], ["Si", 0.1667, 0.3333, 0.3256], ["Si", 0.3333, 0.6667, 0.3256], ["Si", 0.3333, 0.1667, 0.3256], ["Si", 0.5, 0.5, 0.3256], ["Si", 0.6667, 0.8333, 0.3256], ["Si", 0.5, 1.0, 0.3256], ["Si", 0.6667, 0.3333, 0.3256], ["Si", 0.8333, 0.6667, 0.3256], ["Si", 0.8333, 0.1667, 0.3256], ["C", 0.1667, 0.6667, 0.3137], ["C", 0.3333, 0.0, 0.3137], ["C", 0.1667, 0.1667, 0.3137], ["C", 0.3333, 0.5, 0.3137], ["C", 0.5, 0.8333, 0.3137], ["C", 0.5, 0.3333, 0.3137], ["C", 0.6667, 0.6667, 0.3137], ["C", 0.8333, 0.0, 0.3137], ["C", 0.6667, 0.1667, 0.3137], ["C", 0.8333, 0.5, 0.3137], ["C", 0.0, 0.8333, 0.3137], ["C", 0.0, 0.3333, 0.3137], ["H", 0.1667, 0.6667, 0.2936], ["H", 0.3333, 0.0, 0.2936], ["H", 0.1667, 0.1667, 0.2936], ["H", 0.3333, 0.5, 0.2936], ["H", 0.5, 0.8333, 0.2936], ["H", 0.5, 0.3333, 0.2936], ["H", 0.6667, 0.6667, 0.2936], ["H", 0.8333, 0.0, 0.2936], ["H", 0.6667, 0.1667, 0.2936], ["H", 0.8333, 0.5, 0.2936], ["H", 0.0, 0.8333, 0.2936], ["H", 0.0, 0.3333, 0.2936], ["Si", 0.0031, 0.5032, 0.9982], ["Si", 0.164, 0.833, 0.9988], ["Si", 0.0025, 0.004, 0.9982], ["Si", 0.1686, 0.3373, 0.0084], ["Si", 0.3305, 0.6696, 0.9983], ["Si", 0.3344, 0.1652, 0.0068], ["Si", 0.4946, 0.4966, 0.9975], ["Si", 0.6653, 0.8344, 0.9975], ["Si", 0.4995, 0.0037, 0.9983], ["Si", 0.6716, 0.3338, 0.0058], ["Si", 0.832, 0.6694, 0.9969], ["Si", 0.8374, 0.1665, 0.998], ["C", 0.1655, 0.6681, 0.0116], ["C", 0.3324, 0.9989, 0.0123], ["C", 0.1689, 0.169, 0.0128], ["C", 0.3358, 0.5039, 0.0122], ["C", 0.4991, 0.8361, 0.0105], ["C", 0.5026, 0.3343, 0.0116], ["C", 0.6627, 0.664, 0.01], ["C", 0.8344, 0.0005, 0.0109], ["C", 0.6698, 0.1666, 0.0115], ["C", 0.8356, 0.5031, 0.0109], ["C", 0.9988, 0.8353, 0.0108], ["C", 0.9998, 0.3344, 0.012], ["Si", 0.1663, 0.6671, 0.0466], ["Si", 0.3328, 0.9985, 0.0478], ["Si", 0.1658, 0.1654, 0.0488], ["Si", 0.3349, 0.5028, 0.0477], ["Si", 0.4997, 0.834, 0.0461], ["Si", 0.5011, 0.3343, 0.0483], ["Si", 0.666, 0.6669, 0.0458], ["Si", 0.8328, 0.9988, 0.0462], ["Si", 0.6675, 0.1654, 0.0474], ["Si", 0.8348, 0.5017, 0.0471], ["Si", 0.9982, 0.8329, 0.0462], ["Si", 0.9994, 0.3338, 0.0477], ["C", 0.1667, 0.5, 0.059], ["C", 0.3333, 0.8333, 0.059], ["C", 0.1667, 1.0, 0.059], ["C", 0.3333, 0.3333, 0.059], ["C", 0.5, 0.6667, 0.059], ["C", 0.5, 0.1667, 0.059], ["C", 0.6667, 0.5, 0.059], ["C", 0.8333, 0.8333, 0.059], ["C", 0.6667, 1.0, 0.059], ["C", 0.8333, 0.3333, 0.059], ["C", 0.0, 0.6667, 0.059], ["C", 0.0, 0.1667, 0.059], ["Si", 0.1667, 0.5, 0.0946], ["Si", 0.3333, 0.8333, 0.0946], ["Si", 0.1667, 1.0, 0.0946], ["Si", 0.3333, 0.3333, 0.0946], ["Si", 0.5, 0.6667, 0.0946], ["Si", 0.5, 0.1667, 0.0946], ["Si", 0.6667, 0.5, 0.0946], ["Si", 0.8333, 0.8333, 0.0946], ["Si", 0.6667, 1.0, 0.0946], ["Si", 0.8333, 0.3333, 0.0946], ["Si", 0.0, 0.6667, 0.0946], ["Si", 0.0, 0.1667, 0.0946], ["C", 0.1667, 0.6667, 0.1064], ["C", 0.3333, 0.0, 0.1064], ["C", 0.1667, 0.1667, 0.1064], ["C", 0.3333, 0.5, 0.1064], ["C", 0.5, 0.8333, 0.1064], ["C", 0.5, 0.3333, 0.1064], ["C", 0.6667, 0.6667, 0.1064], ["C", 0.8333, 0.0, 0.1064], ["C", 0.6667, 0.1667, 0.1064], ["C", 0.8333, 0.5, 0.1064], ["C", 0.0, 0.8333, 0.1064], ["C", 0.0, 0.3333, 0.1064], ["Si", 0.1667, 0.6667, 0.1419], ["Si", 0.3333, 0.0, 0.1419], ["Si", 0.1667, 0.1667, 0.1419], ["Si", 0.3333, 0.5, 0.1419], ["Si", 0.5, 0.8333, 0.1419], ["Si", 0.5, 0.3333, 0.1419], ["Si", 0.6667, 0.6667, 0.1419], ["Si", 0.8333, 0.0, 0.1419], ["Si", 0.6667, 0.1667, 0.1419], ["Si", 0.8333, 0.5, 0.1419], ["Si", 0.0, 0.8333, 0.1419], ["Si", 0.0, 0.3333, 0.1419], ["C", 1.0, 0.5, 0.1536], ["C", 0.1667, 0.8333, 0.1536], ["C", 0.0, 0.0, 0.1536], ["C", 0.1667, 0.3333, 0.1536], ["C", 0.3333, 0.6667, 0.1536], ["C", 0.3333, 0.1667, 0.1536], ["C", 0.5, 0.5, 0.1536], ["C", 0.6667, 0.8333, 0.1536], ["C", 0.5, 1.0, 0.1536], ["C", 0.6667, 0.3333, 0.1536], ["C", 0.8333, 0.6667, 0.1536], ["C", 0.8333, 0.1667, 0.1536], ["Si", 1.0, 0.5, 0.1892], ["Si", 0.1667, 0.8333, 0.1892], ["Si", 0.0, 0.0, 0.1892], ["Si", 0.1667, 0.3333, 0.1892], ["Si", 0.3333, 0.6667, 0.1892], ["Si", 0.3333, 0.1667, 0.1892], ["Si", 0.5, 0.5, 0.1892], ["Si", 0.6667, 0.8333, 0.1892], ["Si", 0.5, 1.0, 0.1892], ["Si", 0.6667, 0.3333, 0.1892], ["Si", 0.8333, 0.6667, 0.1892], ["Si", 0.8333, 0.1667, 0.1892], ["C", 0.1667, 0.6667, 0.201], ["C", 0.3333, 0.0, 0.201], ["C", 0.1667, 0.1667, 0.201], ["C", 0.3333, 0.5, 0.201], ["C", 0.5, 0.8333, 0.201], ["C", 0.5, 0.3333, 0.201], ["C", 0.6667, 0.6667, 0.201], ["C", 0.8333, 0.0, 0.201], ["C", 0.6667, 0.1667, 0.201], ["C", 0.8333, 0.5, 0.201], ["C", 0.0, 0.8333, 0.201], ["C", 0.0, 0.3333, 0.201], ["H", 0.1667, 0.6667, 0.2211], ["H", 0.3333, 0.0, 0.2211], ["H", 0.1667, 0.1667, 0.2211], ["H", 0.3333, 0.5, 0.2211], ["H", 0.5, 0.8333, 0.2211], ["H", 0.5, 0.3333, 0.2211], ["H", 0.6667, 0.6667, 0.2211], ["H", 0.8333, 0.0, 0.2211], ["H", 0.6667, 0.1667, 0.2211], ["H", 0.8333, 0.5, 0.2211], ["H", 0.0, 0.8333, 0.2211], ["H", 0.0, 0.3333, 0.2211], ["O", 0.4768, 0.3249, 0.6114], ["Sr", 0.4994, 0.1337, 0.5788], ["Ba", 0.7884, 0.9336, 0.7529], ["Ba", 0.542, 0.7115, 0.7008], ["O", 0.6978, 0.1722, 0.8536], ["O", 0.3661, 0.9265, 0.7895], ["Ba", 0.6671, 0.0481, 0.9335], ["O", 0.8132, 0.0082, 0.6684], ["O", 0.6501, 0.8229, 0.5457], ["O", 0.6655, 0.8371, 0.9675], ["Sr", 0.6664, 0.2129, 0.754], ["O", 0.6369, 0.6635, 0.784], ["O", 0.2706, 0.9341, 0.6034], ["O", 0.4829, 0.0822, 0.91], ["Ba", 0.1322, 0.3622, 0.95], ["Ba", 0.3114, 0.0775, 0.9409], ["Ba", 0.1092, 0.6816, 0.9329], ["Sr", 0.0617, 0.7959, 0.5725], ["O", 0.5767, 0.7704, 0.8391], ["O", 0.5766, 0.7467, 0.6046], ["O", 0.0876, 0.9016, 0.9162], ["Ba", 0.3915, 0.6873, 0.5717], ["Ba", 0.5202, 0.9218, 0.8694], ["Sr", 0.4927, 0.4644, 0.7513], ["Ba", 0.9579, 0.3874, 0.5808], ["O", 0.3586, 0.0217, 0.8483], ["Ba", 0.2852, 0.4858, 0.8675], ["O", 0.1471, 0.3521, 0.5459], ["O", 0.4761, 0.9634, 0.5461], ["Ba", 0.4062, 0.5176, 0.6367], ["Ba", 0.6668, 0.5555, 0.5819], ["O", 0.1803, 0.8484, 0.9693], ["O", 0.0032, 0.4924, 0.9685], ["Ba", 0.1472, 0.8038, 0.8221], ["O", 0.0006, 0.8695, 0.7829], ["Ba", 0.7085, 0.6981, 0.8718], ["O", 0.5895, 0.1752, 0.6657], ["O", 0.0051, 0.9974, 0.5481], ["Ba", 0.5016, 0.4324, 0.8143], ["O", 0.6668, 0.8268, 0.9106], ["Ba", 0.5943, 0.9482, 0.6415], ["O", 0.0381, 0.0434, 0.9691], ["Ba", 0.1312, 0.0293, 0.8708], ["Ba", 0.9463, 0.287, 0.8309], ["O", 0.0114, 0.161, 0.602], ["O", 0.32, 0.501, 0.7269], ["Ba", 0.7163, 0.4521, 0.6972], ["O", 0.5293, 0.5004, 0.677], ["Sr", 0.3504, 0.1081, 0.6387], ["Ba", 0.2526, 0.0693, 0.7687], ["O", 0.7865, 0.0859, 0.7926], ["O", 0.8353, 0.6659, 0.9671], ["Ba", 0.7863, 0.984, 0.5825], ["Ba", 0.4235, 0.0162, 0.6998], ["O", 0.4894, 0.2566, 0.7289], ["O", 0.1902, 0.3897, 0.6686], ["Sr", 0.8119, 0.8743, 0.8125], ["O", 0.4555, 0.4549, 0.9685], ["O", 0.9381, 0.8289, 0.8459], ["O", 0.3195, 0.6476, 0.9686], ["Ba", 0.8473, 0.6234, 0.7654], ["O", 0.8514, 0.183, 0.9684], ["O", 0.9278, 0.4753, 0.6634], ["Sr", 0.575, 0.1074, 0.8124], ["O", 0.4758, 0.4972, 0.5466], ["O", 0.8417, 0.6784, 0.5461], ["O", 0.642, 0.0118, 0.7255], ["O", 0.2412, 0.5269, 0.9163], ["Sr", 0.2986, 0.298, 0.6971], ["O", 0.5068, 0.439, 0.8651], ["Sr", 0.7166, 0.3677, 0.6339], ["O", 0.3003, 0.3246, 0.7802], ["Sr", 0.8764, 0.8605, 0.9394], ["O", 0.8862, 0.3848, 0.7317], ["Ba", 0.1461, 0.5536, 0.6942], ["O", 0.914, 0.5933, 0.6009], ["Ba", 0.4107, 0.7094, 0.7993], ["O", 0.4995, 0.0332, 0.969], ["O", 0.3344, 0.1456, 0.5462], ["O", 0.7078, 0.1791, 0.6067], ["Ba", 0.0967, 0.3379, 0.7549], ["Ba", 0.2356, 0.2479, 0.5794], ["O", 0.0474, 0.5711, 0.5445], ["Sr", 0.4852, 0.6467, 0.938], ["O", 0.3729, 0.7777, 0.6709], ["Ba", 0.978, 0.2484, 0.6417], ["O", 0.6318, 0.3336, 0.7904], ["O", 0.757, 0.6874, 0.7253], ["O", 0.01, 0.1275, 0.7237], ["O", 0.2226, 0.0566, 0.6775], ["O", 0.0986, 0.2396, 0.8593], ["Ba", 0.9636, 0.926, 0.691], ["O", 0.6802, 0.3272, 0.5478], ["Ba", 0.1359, 0.6833, 0.6321], ["Sr", 0.5328, 0.2327, 0.8731], ["Sr", 0.8318, 0.1815, 0.7002], ["O", 0.1865, 0.5756, 0.8275], ["O", 0.2039, 0.5316, 0.6052]]}, "definitions": "The barrier for holes is the channel's valence edge less the insulator's, and that for electrons is the insulator's conduction edge less the channel's. By our own rule, the glass's valence edge passes over one filled level for every 20 anions, which in oxides usually puts it 0.2 to 0.7 eV under the highest, and with nitrogen can put it further. Its conduction edge passes over up to as many empty levels that are spread over fewer than ten atoms.", "run_times": ["r²SCAN and HSE06 on the channel's crystal (8 atoms): 8 s on 16 vCPUs (Intel Xeon).", "melt, quench and vibrations of the glass with PET-MAD, 6 runs (92 atoms): 1,122 to 1,205 s each on 4 vCPUs (AMD EPYC, Intel Xeon).", "r²SCAN relaxation of the glass in the DFT code, 6 runs (92 atoms): 292 to 1,151 s each on 16 vCPUs (AMD EPYC, Intel Xeon).", "levels of the glass in the DFT code, once with HSE06 and twice with dielectric-dependent PBE0, 6 runs (92 atoms): 361 to 1,125 s each on 16 vCPUs (AMD EPYC, Intel Xeon).", "melt and quench of the insulator on the channel with PET-MAD, 10 runs (266 atoms): 1,106 to 1,861 s each on 16 vCPUs (AMD EPYC).", "r²SCAN relaxation of the stack in the DFT code, 10 runs (362 atoms): 361 to 1,003 s each on 16 vCPUs (Intel Xeon)."]}